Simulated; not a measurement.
{"formula": "ScPdSb", "space_group": "F-43m", "property": "point defect", "of": {"defect": "O on Sb's site"}, "method": {"name": "r²SCAN supercell at one k-point, searched from several starting structures in PBEsol, corrected for its size, and set against HSE06's band edges", "program": "VASP 6.6.1, with our DFT code for the band edges and the permittivity, and pydefect 0.10.1 for the correction", "known_error": "Twenty donors' levels were 0.15 eV from measured ones on average, but the seven deeper than 0.1 eV were 0.4 off and the worst 1.4; formation energies were 0.5 eV off for Schottky and Frenkel pairs, nearly all in halides, and a like calculation of neutral oxygen vacancies was 0.8 eV off."}, "notes": ["This method can miss carriers that trap themselves on low-spin Co in its oxides, so it may miss one on Pd here, and a shallow level may in truth be deep.", "O₂ is taken as no richer than at 1000 K and 1 bar, and all else is at 0 K."], "caution": "Some of these results are doubtful; see the notes after them.", "values": {"host_band_gap_eV": 0.47, "stable_charges": [0, -1], "transition_levels": [{"charges": "0/-1", "above_valence_band_eV": 0.02, "below_conduction_band_eV": 0.45, "kind": "shallow acceptor"}], "formation_energy_with_fermi_level_at_valence_band_top_eV": {"0": 4.74, "-1": 4.76, "-2": 5.23, "-3": 5.89}, "formation_energy_with_fermi_level_in_mid_gap_eV": 4.53, "growth_for_these_energies": {"favours_the_defect": "most", "chemical_potentials_from_elements_at_0_K_eV": {"O": -4.9, "Sb": -0.74}, "in_equilibrium_with": ["solid Sc₂O₃ from the Materials Project", "solid ScPd₃ from the Materials Project"]}}, "structure": {"cell": {"a": 6.342}, "sites": [["Sc", "4a", 0, 0, 0], ["Pd", "4c", 0.25, 0.25, 0.25], ["Sb", "4b", 0.5, 0.5, 0.5]], "relaxed_in": "r²SCAN", "starting_structure": "a calculated one from the Materials Project"}, "ground_state": {"method": "r²SCAN", "program": "our DFT code", "energy_above_hull_meV_per_atom": 0, "magnetic_order": "none"}, "notes_on_the_results": {"notes": ["Charges from +1 to −3 were calculated, in a supercell of 48 atoms whose images lie 11.0 Å apart. There, at one mean-value k-point, away from Γ, VASP relaxed 22 defect structures with PBEsol, and then, with r²SCAN, the best at each charge that the defect held. A relaxation stops, often at its first step in the second functional, once it is predicted to gain under 4 meV more in the first or 8 meV in the second, and that gain is counted. One that runs out of steps may have up to 50 meV left. The size correction (after Kumagai and Oba) uses a static permittivity of 19.4.", "Aligned by the mean electrostatic potential, HSE06's valence-band top lies 0.02 eV below r²SCAN's, and its conduction-band bottom 0.10 eV above r²SCAN's, whose gap is 0.34 eV with the supercell's settings. These values leave out spin–orbit coupling, which narrows the ground state's gap by 0.06 eV. Unless it is said below, a deep level stays put while those edges move, so its depth changes by that edge's shift.", "The level (0/−1) is shallow: no deeper state of its hole was found by a search that began in PBEsol, and a hydrogen-like model with a calculated band mass of 0.56 free-electron masses binds it by roughly 0.02 eV.", "At a charge of −1, it has 3 Sc at 2.03 to 2.08 Å and 1 Pd at 2.87 Å, where Sb had 4 Pd at 2.75 Å and 6 Sc at 3.17 Å (of which 3 Sc are now 4.29 to 4.37 Å away and 3 Pd are now 3.01 to 4.30 Å away), and lies 1.6 Å off the site.", "With the Fermi level at the valence-band top, the formation energy is 5.13 eV at a charge of +1. By these runs that charge is never stable, and in a larger cell the defect may not keep it.", "At a charge of −2 and −3, where it isn't stable, the last carriers may be the band's own, which only so small a cell holds near the defect. Only the nearest neighbours are listed, so longer bonds may be left out.", "The remaining notes are on the crystal's structure and ground state.", "Without spin–orbit coupling, a narrow gap in r²SCAN of a compound of Sb, Te, Hg or Tl can be too wide as well as too narrow."]}, "run_times": {"this_property": ["Our DFT code, r²SCAN single point (3 atoms, 5×5×5 k-mesh): 5 s on 4 vCPUs (AMD EPYC).", "Our DFT code, HSE06 single point with band energies (3 atoms, 6×6×6 k-mesh, bands at 1 k-point): 17 s on 16 vCPUs (AMD EPYC).", "Our DFT code, r²SCAN single point with band energies (3 atoms, 7×7×7 k-mesh, bands at 4 k-points): 6 s on 4 vCPUs (AMD EPYC).", "Our DFT code, r²SCAN DFPT Γ-point phonons, permittivity and Born charges with their ground state (3 atoms, 7×7×7 k-mesh, further k-points of its own for the field's response): 25 s on 4 vCPUs (AMD EPYC).", "pydefect, finite-size charge corrections, 26 runs: 2 to 3 s each on 4 vCPUs, summing to 57 s.", "Its runs, timed or not, include those on the perfect crystal, and any on an element, but not those behind its hull of competing phases."]}}